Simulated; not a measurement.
{"series": "dissociative adsorption, as the crystal changes (reaction: GeH₃CH₃(g) → GeH₂CH₃* + H*; face: (001)-2×1; cover of the other sites: none; site: neighbouring atoms of two dimers in one row)", "what_changes": "the crystal", "about": "These values are gathered from the members' own records, and the series may have further members that aren't given here. A pair of members is compared in the methods that have both. The methods disagree on it if two put it in opposite orders, each by more than any stated margin, and it's otherwise too close to tell if one is within that margin. Signs are counted likewise. A percentage is null where the mean size is within the margin. Agreement between methods doesn't show that they're right.", "quantities": [{"quantity": "the barrier from the lowest earlier minimum on the surface to the saddle, in eV", "methods_and_checks": ["Plane-wave PAW DFT on slabs in the DFT code, with no zero-point terms. A learned potential proposed the structures, r²SCAN+rVV10 converged them, and any other method is a single point on those. This sort of step missed our check against measurements. Against 3 measured activation energies of hydrides' and HCl's sticking on Si(001) and Ge(001), with zero-point terms added and the lowest of our mechanisms for each, r²SCAN+rVV10 was off by 0.33 eV on average (98% of their mean size), and too low in each. On the same structures the error was 0.26 eV (77%) in HSE06-D3(BJ), 0.21 eV (62%) in rev-vdW-DF2, 0.19 eV (57%) in RPBE. An apparent activation energy of sticking is only a rough measure of the saddle's energy from the gas. RPBE has no dispersion term, so can put a state that dispersion binds, as it does a large adsorbed molecule, far too high. The methods' agreement is therefore also counted without it."], "members": [{"member": "Ge, at neighbouring atoms of two dimers in one row (bare Ge and bare Ge)", "r²SCAN+rVV10": 0.69, "HSE06-D3(BJ)": 0.8, "rev-vdW-DF2": 0.64, "RPBE": 0.5}, {"member": "Si, at neighbouring atoms of two dimers in one row (bare Si and bare Si)", "note": "Its own record lists a doubt.", "r²SCAN+rVV10": 0.46, "HSE06-D3(BJ)": 0.6, "rev-vdW-DF2": 0.45, "RPBE": 0.38}], "agreement": {"margin": 0.03, "all methods but RPBE": {"on_each_member's_sign": {"agree": 2, "disagree": 0}, "on_each_pair's_order": {"agree": 1, "disagree": 0}}, "all methods": {"on_each_member's_sign": {"agree": 2, "disagree": 0}, "on_each_pair's_order": {"agree": 1, "disagree": 0}}, "HSE06-D3(BJ) against r²SCAN+rVV10": {"on_each_member's_sign": {"agree": 2, "disagree": 0}, "on_each_pair's_order": {"agree": 1, "disagree": 0}, "mean_difference": 0.125, "mean_absolute_difference_as_percent_of_the_mean_size": 21.7, "mean_absolute_difference_in_changes_between_members_as_percent_of_their_mean_size": 13.0}, "rev-vdW-DF2 against r²SCAN+rVV10": {"on_each_member's_sign": {"agree": 2, "disagree": 0}, "on_each_pair's_order": {"agree": 1, "disagree": 0}, "mean_difference": -0.03, "mean_absolute_difference_as_percent_of_the_mean_size": 5.2, "mean_absolute_difference_in_changes_between_members_as_percent_of_their_mean_size": 17.4}, "RPBE against r²SCAN+rVV10": {"on_each_member's_sign": {"agree": 2, "disagree": 0}, "on_each_pair's_order": {"agree": 1, "disagree": 0}, "mean_difference": -0.135, "mean_absolute_difference_as_percent_of_the_mean_size": 23.5, "mean_absolute_difference_in_changes_between_members_as_percent_of_their_mean_size": 47.8}}}, {"quantity": "the largest rise on the whole way from the reactants to the products, any desorption included, in eV", "methods_and_checks": ["Plane-wave PAW DFT on slabs in the DFT code, with no zero-point terms. A learned potential proposed the structures, r²SCAN+rVV10 converged them, and any other method is a single point on those. This sort of step missed our check against measurements. Against 3 measured activation energies of hydrides' and HCl's sticking on Si(001) and Ge(001), with zero-point terms added and the lowest of our mechanisms for each, r²SCAN+rVV10 was off by 0.33 eV on average (98% of their mean size), and too low in each. On the same structures the error was 0.26 eV (77%) in HSE06-D3(BJ), 0.21 eV (62%) in rev-vdW-DF2, 0.19 eV (57%) in RPBE. An apparent activation energy of sticking is only a rough measure of the saddle's energy from the gas. RPBE has no dispersion term, so can put a state that dispersion binds, as it does a large adsorbed molecule, far too high. The methods' agreement is therefore also counted without it."], "members": [{"member": "Ge, at neighbouring atoms of two dimers in one row (bare Ge and bare Ge)", "r²SCAN+rVV10": 0.69, "HSE06-D3(BJ)": 0.8, "rev-vdW-DF2": 0.64, "RPBE": 0.67}, {"member": "Si, at neighbouring atoms of two dimers in one row (bare Si and bare Si)", "note": "Its own record lists a doubt.", "r²SCAN+rVV10": 0.46, "HSE06-D3(BJ)": 0.6, "rev-vdW-DF2": 0.45, "RPBE": 0.38}], "agreement": {"margin": 0.03, "all methods but RPBE": {"on_each_member's_sign": {"agree": 2, "disagree": 0}, "on_each_pair's_order": {"agree": 1, "disagree": 0}}, "all methods": {"on_each_member's_sign": {"agree": 2, "disagree": 0}, "on_each_pair's_order": {"agree": 1, "disagree": 0}}, "HSE06-D3(BJ) against r²SCAN+rVV10": {"on_each_member's_sign": {"agree": 2, "disagree": 0}, "on_each_pair's_order": {"agree": 1, "disagree": 0}, "mean_difference": 0.125, "mean_absolute_difference_as_percent_of_the_mean_size": 21.7, "mean_absolute_difference_in_changes_between_members_as_percent_of_their_mean_size": 13.0}, "rev-vdW-DF2 against r²SCAN+rVV10": {"on_each_member's_sign": {"agree": 2, "disagree": 0}, "on_each_pair's_order": {"agree": 1, "disagree": 0}, "mean_difference": -0.03, "mean_absolute_difference_as_percent_of_the_mean_size": 5.2, "mean_absolute_difference_in_changes_between_members_as_percent_of_their_mean_size": 17.4}, "RPBE against r²SCAN+rVV10": {"on_each_member's_sign": {"agree": 2, "disagree": 0}, "on_each_pair's_order": {"agree": 1, "disagree": 0}, "mean_difference": -0.05, "mean_absolute_difference_as_percent_of_the_mean_size": 8.7, "mean_absolute_difference_in_changes_between_members_as_percent_of_their_mean_size": 26.1}}}, {"quantity": "the saddle's energy from the gas, in eV", "methods_and_checks": ["Plane-wave PAW DFT on slabs in the DFT code, with no zero-point terms. A learned potential proposed the structures, r²SCAN+rVV10 converged them, and any other method is a single point on those. This sort of step missed our check against measurements. Against 3 measured activation energies of hydrides' and HCl's sticking on Si(001) and Ge(001), with zero-point terms added and the lowest of our mechanisms for each, r²SCAN+rVV10 was off by 0.33 eV on average (98% of their mean size), and too low in each. On the same structures the error was 0.26 eV (77%) in HSE06-D3(BJ), 0.21 eV (62%) in rev-vdW-DF2, 0.19 eV (57%) in RPBE. An apparent activation energy of sticking is only a rough measure of the saddle's energy from the gas. RPBE has no dispersion term, so can put a state that dispersion binds, as it does a large adsorbed molecule, far too high. The methods' agreement is therefore also counted without it."], "members": [{"member": "Ge, at neighbouring atoms of two dimers in one row (bare Ge and bare Ge)", "r²SCAN+rVV10": 0.12, "HSE06-D3(BJ)": 0.12, "rev-vdW-DF2": 0.19, "RPBE": 0.67}, {"member": "Si, at neighbouring atoms of two dimers in one row (bare Si and bare Si)", "note": "Its own record lists a doubt.", "r²SCAN+rVV10": -0.23, "HSE06-D3(BJ)": -0.22, "rev-vdW-DF2": -0.19, "RPBE": 0.39}], "agreement": {"margin": 0.03, "all methods but RPBE": {"on_each_member's_sign": {"agree": 2, "disagree": 0}, "on_each_pair's_order": {"agree": 1, "disagree": 0}}, "all methods": {"on_each_member's_sign": {"agree": 1, "disagree": 1}, "on_each_pair's_order": {"agree": 1, "disagree": 0}}, "HSE06-D3(BJ) against r²SCAN+rVV10": {"on_each_member's_sign": {"agree": 2, "disagree": 0}, "on_each_pair's_order": {"agree": 1, "disagree": 0}, "mean_difference": 0.005, "mean_absolute_difference_as_percent_of_the_mean_size": 2.9, "mean_absolute_difference_in_changes_between_members_as_percent_of_their_mean_size": 2.9}, "rev-vdW-DF2 against r²SCAN+rVV10": {"on_each_member's_sign": {"agree": 2, "disagree": 0}, "on_each_pair's_order": {"agree": 1, "disagree": 0}, "mean_difference": 0.055, "mean_absolute_difference_as_percent_of_the_mean_size": 31.4, "mean_absolute_difference_in_changes_between_members_as_percent_of_their_mean_size": 8.6}, "RPBE against r²SCAN+rVV10": {"on_each_member's_sign": {"agree": 1, "disagree": 1}, "on_each_pair's_order": {"agree": 1, "disagree": 0}, "mean_difference": 0.585, "mean_absolute_difference_as_percent_of_the_mean_size": 334.3, "mean_absolute_difference_in_changes_between_members_as_percent_of_their_mean_size": 20.0}}}, {"quantity": "the adsorption energy, in eV", "methods_and_checks": ["Plane-wave PAW DFT on slabs in the DFT code, with no zero-point terms. A learned potential proposed the structures, r²SCAN+rVV10 converged them, and any other method is a single point on those. This sort of step missed our check against measurements. Against 3 measured activation energies of hydrides' and HCl's sticking on Si(001) and Ge(001), with zero-point terms added and the lowest of our mechanisms for each, r²SCAN+rVV10 was off by 0.33 eV on average (98% of their mean size), and too low in each. On the same structures the error was 0.26 eV (77%) in HSE06-D3(BJ), 0.21 eV (62%) in rev-vdW-DF2, 0.19 eV (57%) in RPBE. An apparent activation energy of sticking is only a rough measure of the saddle's energy from the gas. RPBE has no dispersion term, so can put a state that dispersion binds, as it does a large adsorbed molecule, far too high. The methods' agreement is therefore also counted without it."], "members": [{"member": "Ge, at neighbouring atoms of two dimers in one row (bare Ge and bare Ge)", "r²SCAN+rVV10": -0.57, "HSE06-D3(BJ)": -0.68, "rev-vdW-DF2": -0.45, "RPBE": 0.17}, {"member": "Si, at neighbouring atoms of two dimers in one row (bare Si and bare Si)", "note": "Its own record lists a doubt.", "r²SCAN+rVV10": -0.69, "HSE06-D3(BJ)": -0.82, "rev-vdW-DF2": -0.64, "RPBE": 0.01}], "agreement": {"margin": 0.03, "all methods but RPBE": {"on_each_member's_sign": {"agree": 2, "disagree": 0}, "on_each_pair's_order": {"agree": 1, "disagree": 0}}, "all methods": {"on_each_member's_sign": {"agree": 0, "disagree": 1, "too_close_to_tell": 1}, "on_each_pair's_order": {"agree": 1, "disagree": 0}}, "HSE06-D3(BJ) against r²SCAN+rVV10": {"on_each_member's_sign": {"agree": 2, "disagree": 0}, "on_each_pair's_order": {"agree": 1, "disagree": 0}, "mean_difference": -0.12, "mean_absolute_difference_as_percent_of_the_mean_size": 19.0, "mean_absolute_difference_in_changes_between_members_as_percent_of_their_mean_size": 16.7}, "rev-vdW-DF2 against r²SCAN+rVV10": {"on_each_member's_sign": {"agree": 2, "disagree": 0}, "on_each_pair's_order": {"agree": 1, "disagree": 0}, "mean_difference": 0.085, "mean_absolute_difference_as_percent_of_the_mean_size": 13.5, "mean_absolute_difference_in_changes_between_members_as_percent_of_their_mean_size": 58.3}, "RPBE against r²SCAN+rVV10": {"on_each_member's_sign": {"agree": 0, "disagree": 1, "too_close_to_tell": 1}, "on_each_pair's_order": {"agree": 1, "disagree": 0}, "mean_difference": 0.72, "mean_absolute_difference_as_percent_of_the_mean_size": 114.3, "mean_absolute_difference_in_changes_between_members_as_percent_of_their_mean_size": 33.3}}}, {"quantity": "the reaction energy, in eV", "methods_and_checks": ["Plane-wave PAW DFT on slabs in the DFT code, with no zero-point terms. A learned potential proposed the structures, r²SCAN+rVV10 converged them, and any other method is a single point on those. This sort of step missed our check against measurements. Against 3 measured activation energies of hydrides' and HCl's sticking on Si(001) and Ge(001), with zero-point terms added and the lowest of our mechanisms for each, r²SCAN+rVV10 was off by 0.33 eV on average (98% of their mean size), and too low in each. On the same structures the error was 0.26 eV (77%) in HSE06-D3(BJ), 0.21 eV (62%) in rev-vdW-DF2, 0.19 eV (57%) in RPBE. An apparent activation energy of sticking is only a rough measure of the saddle's energy from the gas. RPBE has no dispersion term, so can put a state that dispersion binds, as it does a large adsorbed molecule, far too high. The methods' agreement is therefore also counted without it."], "members": [{"member": "Ge, at neighbouring atoms of two dimers in one row (bare Ge and bare Ge)", "note": "In RPBE another of its products lies lower.", "r²SCAN+rVV10": -1.59, "HSE06-D3(BJ)": -1.65, "rev-vdW-DF2": -1.25, "RPBE": -0.73}, {"member": "Si, at neighbouring atoms of two dimers in one row (bare Si and bare Si)", "note": "Its own record lists a doubt.", "r²SCAN+rVV10": -2.32, "HSE06-D3(BJ)": -2.33, "rev-vdW-DF2": -1.91, "RPBE": -1.32}], "agreement": {"margin": 0.03, "all methods but RPBE": {"on_each_member's_sign": {"agree": 2, "disagree": 0}, "on_each_pair's_order": {"agree": 1, "disagree": 0}}, "all methods": {"on_each_member's_sign": {"agree": 2, "disagree": 0}, "on_each_pair's_order": {"agree": 1, "disagree": 0}}, "HSE06-D3(BJ) against r²SCAN+rVV10": {"on_each_member's_sign": {"agree": 2, "disagree": 0}, "on_each_pair's_order": {"agree": 1, "disagree": 0}, "mean_difference": -0.035, "mean_absolute_difference_as_percent_of_the_mean_size": 1.8, "mean_absolute_difference_in_changes_between_members_as_percent_of_their_mean_size": 6.8}, "rev-vdW-DF2 against r²SCAN+rVV10": {"on_each_member's_sign": {"agree": 2, "disagree": 0}, "on_each_pair's_order": {"agree": 1, "disagree": 0}, "mean_difference": 0.375, "mean_absolute_difference_as_percent_of_the_mean_size": 19.2, "mean_absolute_difference_in_changes_between_members_as_percent_of_their_mean_size": 9.6}, "RPBE against r²SCAN+rVV10": {"on_each_member's_sign": {"agree": 2, "disagree": 0}, "on_each_pair's_order": {"agree": 1, "disagree": 0}, "mean_difference": 0.93, "mean_absolute_difference_as_percent_of_the_mean_size": 47.6, "mean_absolute_difference_in_changes_between_members_as_percent_of_their_mean_size": 19.2}}}]}